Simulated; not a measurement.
{"formula": "CaAu6Zn4", "space_group": "P-6m2", "property": "electric field gradients and quadrupole couplings", "method": {"name": "r²SCAN", "program": "dft", "known_error": "These runs use's own PAW data, which differ from the ground state's."}, "notes": ["The gradients are for atoms at rest. Vzz is the tensor's principal value of largest size. A coupling is the size of eQVzz/h, for the isotope's tabulated quadrupole moment Q (Stone, IAEA, INDC(NDS)-0833, 2021). A site's number counts its element's sites in the structure's order.", "Spin–orbit coupling is left out, which can move the gradients at and beside Au. In our tests it moved some heavy elements' by next to nothing, and Bi's in Bi₂Se₃ by over half."], "caution": "Some of these results are doubtful; see the notes after them.", "values": {"sites": {"Ca": {"Vzz_1e21_V_per_m2": -1.81, "asymmetry": 0.0, "isotope": "43Ca", "quadrupole_coupling_size_MHz": 1.79, "highest_NQR_line_MHz": 0.384}, "Au1": {"Vzz_1e21_V_per_m2": -2.95, "asymmetry": 0.94, "Vzz_axis": "at right angles to c (towards a neighbouring Zn)", "isotope": "197Au", "quadrupole_coupling_size_MHz": 39.0, "highest_NQR_line_MHz": 22.2}, "Au2": {"Vzz_1e21_V_per_m2": -6.85, "asymmetry": 0.78, "Vzz_axis": "at right angles to c", "isotope": "197Au", "quadrupole_coupling_size_MHz": 90.5, "highest_NQR_line_MHz": 49.6}, "Zn1": {"Vzz_1e21_V_per_m2": 2.05, "asymmetry": 0.0, "isotope": "67Zn", "quadrupole_coupling_size_MHz": 6.06, "highest_NQR_line_MHz": 1.82}, "Zn2": {"Vzz_1e21_V_per_m2": -3.66, "asymmetry": 0.74, "isotope": "67Zn", "quadrupole_coupling_size_MHz": 10.8, "highest_NQR_line_MHz": 2.98}}}, "structure": {"cell": {"a": 7.479, "c": 4.071}, "sites": [["Ca", "1a", 0, 0, 0], ["Au", "3j", 0.5335, 0.4665, 0], ["Au", "3k", 0.1932, 0.8068, 0.5], ["Zn", "1c", "1/3", "2/3", 0], ["Zn", "3k", 0.7997, 0.2003, 0.5]], "relaxed_in": "r²SCAN", "starting_structure": "a calculated one from the Alexandria database"}, "ground_state": {"method": "r²SCAN", "program": "dft", "energy_above_hull_meV_per_atom": 42, "magnetic_order": "none"}, "notes_on_the_results": {"notes": ["At Au1, a coarser mesh of k-points changes the gradient by 11%.", "By Löwdin's projections in the DFT code, Au1's d orbitals hold 9.78 electrons, and dxy + dx²−y² − (dxz + dyz)/2 − dz² is +0.02, with z along the axis of Vzz; Au2's d orbitals hold 9.77 electrons, and dxy + dx²−y² − (dxz + dyz)/2 − dz² is +0.01, with z along the axis of Vzz. These counts move charge from anions to cations, so they compare only between sites with like neighbours, and to about 0.03 electron. A positive imbalance makes Vzz more positive, but uneven p orbitals, which aren't counted, often outweigh it.", "The gradient at Au1 and Au2 is less sure than the known error says. Those of linear gold(I) were 11 to 38% too small, and those of square-planar gold(III) up to 1.9 mm/s off, most of all where the measured one is near zero.", "At Ca, Zn1 and Zn2, a coarser mesh of k-points may change the gradient by up to a quarter, or by 0.04 × 10²¹ V/m² where it is small.", "Where the asymmetry is near 1, Vzz's sign and axis say little."]}, "run_times": {"this_property": ["r²SCAN single point with electric field gradients (11 atoms, 1,296 k-points): 63 s on 4 vCPUs (Intel Xeon).", "r²SCAN single point with electric field gradients on a coarser k-mesh as a check (11 atoms, 588 k-points): 27 s on 4 vCPUs (Intel Xeon).", "r²SCAN single point (11 atoms, 588 k-points): 48 s on 4 vCPUs (AMD EPYC).", "Together these used 9.2 vCPU-minutes."]}}